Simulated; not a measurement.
{"formula": "Cu(NH3)Cl", "space_group": "I2_13", "property": "Bader charges", "method": {"name": "r²SCAN+rVV10, with Bader's analysis of the density", "program": "our DFT code", "known_error": "In our tests on over 100 crystals, our DFT code's and VASP's mean charges of an element differed by 0.01 e in the median, and by about 0.3 e at most, in perchlorates, where our DFT code's match a calculation with all the electrons."}, "notes": ["A Bader charge is not an oxidation state: in a salt it's usually smaller, and in an alloy it also counts how the atoms share the space.", "Our own script averages the atoms' charges, and gives any maximum of the density on a bond between two like atoms of a non-metal or metalloid to those atoms.", "The remaining notes are on the crystal's structure and ground state.", "r²SCAN binds monovalent Cu in halides too weakly against divalent Cu and the metal, by 0.3 to 0.5 eV for each Cu atom in our tests against measurement. So it makes the real CuCl, CuBr and CuI unstable, and halides with less Cu too stable.", "r²SCAN+rVV10 puts Cu's and Ag's filled d levels too high, so such a compound's gap is typically 0.6 to 1.1 eV too narrow, and can close."], "caution": "The crystal's structure or ground state is in some doubt; see the notes after the results.", "structure": {"cell": {"a": 8.26}, "sites": [["Cu", "8a", 0.3718, 0.3718, 0.3718], ["N", "8a", 0.2404, 0.2404, 0.2404], ["H", "24c", 0.1609, 0.3075, 0.1732], ["Cl", "8a", 0.0183, 0.0183, 0.0183]], "relaxed_in": "r²SCAN+rVV10", "starting_structure": "a measured one from the Crystallography Open Database"}, "values": {"mean_charges_e": {"Cu": 0.52, "N": -1.17, "H": 0.44, "Cl": -0.66}, "mean_basin_volumes_Å3": {"Cu": 16.5, "N": 14.6, "H": 3.4, "Cl": 29.3}}, "ground_state": {"method": "r²SCAN+rVV10", "program": "our DFT code", "energy_above_hull_meV_per_atom": 50, "magnetic_order": "none"}, "notes_on_the_results": {"notes": ["The remaining notes are on the crystal's structure and ground state.", "Its volume ends 5% smaller than in the measured structure from which it began, which is beyond the usual error."]}, "run_times": {"this_property": ["Our DFT code, r²SCAN+rVV10 single point with Bader charges (24 atoms, 6×6×6 k-mesh): 11 s on 16 vCPUs (AMD EPYC)."]}}